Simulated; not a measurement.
{"formula": "Sc0.733Zr0.267Si", "space_group": "Cmcm", "property": "random alloy", "of": {"alloy": "Sc1-xZrxSi", "x": 0.267}, "method": {"name": "r²SCAN on a special quasirandom cell of 60 atoms, at 0 K and without the entropy of mixing", "program": "The DFT code, and icet 4.0 for the arrangement", "known_error": "We have no test on such alloys, and in our tests on eight alloys of two metals, the mixing energy missed the measured or fitted one by 17 meV per atom on average, and by 48 in Cu–Au."}, "notes": ["Neither end member was found to have moments, and the cell was calculated without spin.", "Our list of phases has no other structure of this formula, so none was compared."], "structure": {"cell": {"a": 3.928, "b": 9.898, "c": 3.693}, "sites": [[{"Sc": 0.733, "Zr": 0.267}, "4c", 0, 0.1399, 0.25], ["Si", "4c", 0, 0.4192, 0.25]], "relaxed_in": "r²SCAN", "starting_structure": "one between the relaxed ScSi and ZrSi, both begun in the structure of ScSi, which is a calculated one from the Materials Project"}, "values": {"mixing_energy_meV_per_atom": 7.2, "interaction_parameter_eV_per_shared_site": 0.074, "formation_energy_eV_per_atom": -0.892, "density_g_per_cm3": 3.95, "volume_Å3_per_atom": 17.95, "volume_above_vegards_law_percent": -0.1}, "ground_state": {"method": "r²SCAN", "program": "dft", "energy_above_hull_meV_per_atom": 7}, "notes_on_the_results": {"notes": ["The mixing energy takes the end members on the cell's own k-points, and would be 7.4 meV per atom with them on their usual meshes. In our tests on small cells of metals, the k-points left errors of up to 4 meV per atom in the mixing energy.", "The structure is the supercell's average, in ScSi's symmetry, and the atoms lie up to 0.04 Å from its sites. A learned potential took the relaxation's first steps, and DFT finished it.", "The formation energy is relative to hcp Sc (ferromagnetic in r²SCAN, unlike the real metal; the moments lower it by about 40 meV per atom), ω-Zr (lower in r²SCAN than its usual form) and diamond Si."]}, "run_times": {"this_property": ["r²SCAN single point, 18 runs: from 4 s (4 atoms, 144 k-points, spin-polarised) to 28 s (4 atoms, 1,500 k-points) on 4 vCPUs, summing to 3.1 min.", "r²SCAN single point (60 atoms, 100 k-points): 4.4 min on 16 vCPUs (AMD EPYC).", "r²SCAN relaxation, 3 runs (4 atoms): from 7 s (480 k-points, 6 steps) to 33 s (2,880 k-points, 5 steps) on 4 vCPUs, summing to 52 s.", "r²SCAN relaxation, 2 runs: 14 s (4 atoms, 3,240 k-points, 6 steps) and 2.6 min (60 atoms, 48 k-points, 5 steps) on 16 vCPUs (AMD EPYC).", "r²SCAN single point with band energies, 2 runs (4 atoms, bands at 491 k-points): 6 s (560 k-points) and 13 s (672 k-points) on 4 vCPUs (AMD EPYC).", "The learned potential PET-MAD, first guess at the structure, which DFT may not use (4 atoms): 12 s on 4 vCPUs (AMD EPYC).", "The learned potential PET-MAD, relaxations of the shaken end members, with the choice of their supercell (60 atoms): 33 s on 4 vCPUs (AMD EPYC).", "icet and the learned potential PET-MAD, search for a special quasirandom structure, and its relaxation to start DFT from (60 atoms): 35 s on 4 vCPUs (AMD EPYC).", "Together these used 2.3 vCPU-hours.", "Its runs, timed or not, include those on its pure end members."]}}